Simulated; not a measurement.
{"material": "amorphous Zn₅₆In₄₄ oxide", "family": "amorphous oxide semiconductors", "design": {"base": "In", "second": "Zn", "second_percent": 56, "third": null, "third_percent": 0, "fourth": null, "fourth_percent": 0}, "nominal_atomic_percent": {"In": 19.82, "O": 54.95, "Zn": 25.23}, "method": "One cell of this glass, which learned potentials quenched from the melt and DFT then relaxed. One cell's values scatter about the glass's. Springs kept the hot anions from pairing. So fast a quench leaves more disorder than a real glass has, and the composition may really crystallise or unmix. VASP then calculated the cells in r²SCAN+rVV10 at one k-point, without spin. A cell counts as relaxed if no force is over 0.15 eV/Å. A learned potential proposes how the ions follow a strain or a field, and directions in which it slides are pinned. That can leave one cell's modulus a fifth too high. The moduli are Voigt's averages, an upper bound. Neighbours are counted within 1.32 times the cation's usual distance to its three nearest anions, and their means are over the cations. The mean bond length averages each kind of bond's median. The formation energy is from the elements' crystals and molecules, whose runs had their own cutoff and k-meshes, with no correction. The electrons' responses are plain r²SCAN's. ε∞ is from our DFT code, by perturbation theory on a 3×3×3 mesh, with the cells as VASP had relaxed them. The ions' part of κ is VASP's, with Born charges from a finite field at one k-point. The spectrum is VASP's, of independent electrons on a 3×3×3 mesh, with the empty bands raised by HSE06's shift. Tauc's line is fitted where α is 30,000 to 200,000 per cm, and no gap is given where it ends well below the cells' lowest transitions. The index is at 633 nm, from our DFT code's ε∞, with that spectrum's dispersion.", "check_against_measurements": {"summary": "Against measurements on dense films and bulk glasses of oxides and oxynitrides, this method's mean error, and its root-mean-square error in a change, were: density 1% low and 5% (45 cases); Young's modulus 18% low and 21% (29 cases); index 1% high and 3% (34 cases); dielectric constant κ 3% low and 37% (76 cases); Tauc gap 13% low and 23% (31 cases, and 1 with no value). Over amorphous materials of all sorts, they were 1% high and 2% for 50 bond lengths, and 1% high and 13% for 53 coordination numbers. No formation energy or thermal conductivity was compared. Those cases had ε∞ from VASP's finite field at one k-point, so the index and κ with our DFT code's ε∞ haven't been compared with measurements.", "properties": {"density": {"bar": "met", "least_change_taken_as_resolved": "12%"}, "Young's modulus": {"bar": "missed, with an error in a change of 21% (23% among films), against a bar of 11% and 64% for predicting no change", "least_change_taken_as_resolved": "26%"}, "refractive index": {"bar": "missed, with an error in a change of 4.1% among films, against a bar of 3.5% and 19% for predicting no change", "least_change_taken_as_resolved": "7%"}, "dielectric constant κ": {"bar": "missed, with an error in a change of 37% (45% among films), against a bar of 15% and 90% for predicting no change", "least_change_taken_as_resolved": "57%"}, "mean bond length": {"bar": "missed, with an error in a change of 2.7% among films, against a bar of 2% and 22% for predicting no change", "least_change_taken_as_resolved": "4%"}, "mean coordination number": {"bar": "missed, with an error in a change of 13% (15% among films), against a bar of 10% and 69% for predicting no change", "least_change_taken_as_resolved": "17%"}}}, "atoms_in_the_cell": {"In": 20, "O": 56, "Zn": 26}, "density_g_per_cm3": 6.142, "youngs_modulus_gpa": 99.978, "mean_coordination": 4.739, "mean_bond_length_angstrom": 2.076, "formation_energy_ev_per_atom": -1.637, "static_dielectric_constant": 15.802, "refractive_index": 2.233, "bulk_modulus_gpa": 107.208, "shear_modulus_gpa": 37.178, "electronic_dielectric_constant": 4.489, "hse06_gap_between_levels_at_gamma_ev": 1.972, "failures": [], "structure_from_the_learned_potential": {"cubic_cell_side_angstrom": 11.018, "positions_angstrom": {"In": [[5.29, 1.247, 8.722], [9.093, 3.66, 5.077], [10.102, 10.161, 9.849], [1.88, 0.223, 7.404], [5.281, 3.368, 5.232], [1.881, 3.767, 5.088], [7.799, 1.278, 10.573], [0.012, 5.467, 7.158], [9.598, 6.679, 3.949], [10.186, 10.72, 4.788], [7.304, 9.309, 7.487], [2.465, 2.21, 10.647], [3.801, 7.093, 0.163], [3.187, 6.547, 3.747], [9.222, 8.791, 1.624], [5.344, 0.793, 2.024], [7.816, 1.182, 6.572], [5.431, 3.813, 10.948], [10.584, 2.323, 7.811], [4.819, 0.198, 5.271]], "O": [[4.03, 2.861, 9.438], [8.289, 10.309, 5.906], [6.278, 8.365, 9.112], [1.806, 5.905, 5.246], [4.378, 7.148, 7.34], [5.59, 8.088, 0.979], [0.976, 3.573, 0.24], [8.622, 2.984, 7.189], [10.743, 7.512, 2.557], [8.721, 3.456, 10.933], [5.768, 1.715, 6.5], [10.286, 4.427, 8.818], [9.519, 4.376, 3.073], [4.766, 1.882, 3.808], [4.285, 4.698, 3.746], [9.808, 1.218, 9.577], [3.67, 10.997, 8.511], [10.985, 9.382, 0.561], [8.537, 7.293, 0.27], [0.726, 9.778, 8.523], [5.965, 10.287, 3.71], [7.202, 1.809, 1.613], [10.887, 0.544, 6.612], [1.728, 3.282, 3.157], [0.945, 7.378, 7.362], [10.407, 8.537, 5.292], [0.709, 10.665, 3.42], [6.505, 4.904, 1.629], [3.349, 8.714, 9.964], [5.17, 7.291, 3.867], [8.842, 10.182, 3.143], [7.199, 0.275, 8.476], [8.775, 1.669, 4.596], [1.87, 5.009, 8.208], [3.723, 10.322, 2.173], [2.872, 8.471, 4.687], [9.135, 8.71, 8.528], [5.386, 0.094, 10.925], [4.172, 2.553, 1.061], [4.82, 5.634, 10.188], [1.435, 6.766, 10.488], [8.265, 10.254, 0.074], [2.711, 7.158, 1.873], [5.313, 9.696, 6.633], [9.43, 5.719, 5.775], [1.526, 2.037, 8.511], [2.778, 0.283, 5.502], [10.286, 1.615, 1.697], [3.52, 3.592, 6.27], [7.476, 5.763, 8.384], [0.083, 3.572, 6.053], [7.159, 7.795, 5.945], [1.858, 0.394, 0.202], [6.965, 4.614, 5.046], [6.634, 2.76, 9.587], [7.883, 7.484, 3.071]], "Zn": [[4.982, 8.873, 2.683], [0.575, 0.061, 1.592], [4.406, 9.143, 8.332], [5.633, 6.47, 8.659], [5.143, 7.967, 5.697], [3.581, 3.178, 2.734], [10.4, 2.519, 10.928], [0.055, 3.309, 2.32], [2.491, 10.235, 3.807], [8.635, 1.048, 2.689], [6.458, 9.431, 10.77], [2.74, 6.313, 7.103], [8.245, 7.226, 9.461], [8.273, 4.039, 9.049], [7.512, 9.15, 4.327], [0.917, 7.564, 1.138], [0.833, 5.028, 9.963], [1.186, 7.987, 5.29], [8.145, 3.827, 1.699], [7.557, 6.002, 6.428], [6.124, 5.62, 3.488], [2.88, 3.409, 8.03], [3.459, 10.348, 0.089], [7.028, 6.774, 1.294], [1.562, 8.178, 9.2], [10.515, 8.834, 7.196]]}}, "structure_relaxed_by_dft": {"cubic_cell_side_angstrom": 10.977, "positions_angstrom": {"In": [[5.268, 1.242, 8.682], [9.064, 3.64, 5.061], [10.065, 10.128, 9.817], [1.866, 0.221, 7.384], [5.283, 3.372, 5.203], [1.886, 3.706, 5.092], [7.764, 1.271, 10.538], [0.023, 5.445, 7.126], [9.569, 6.624, 3.925], [10.127, 10.673, 4.769], [7.279, 9.268, 7.455], [2.454, 2.203, 10.615], [3.772, 7.043, 0.149], [3.179, 6.506, 3.746], [9.184, 8.736, 1.608], [5.309, 0.788, 2.016], [7.783, 1.176, 6.55], [5.432, 3.785, 10.921], [10.537, 2.318, 7.792], [4.801, 0.211, 5.246]], "O": [[4.024, 2.846, 9.417], [8.25, 10.265, 5.877], [6.265, 8.323, 9.076], [1.773, 5.864, 5.223], [4.361, 7.129, 7.31], [5.563, 8.049, 0.954], [0.979, 3.57, 0.273], [8.584, 2.975, 7.159], [10.71, 7.486, 2.555], [8.676, 3.44, 10.898], [5.741, 1.726, 6.487], [10.244, 4.416, 8.788], [9.492, 4.378, 3.067], [4.755, 1.879, 3.798], [4.3, 4.69, 3.73], [9.761, 1.216, 9.538], [3.643, 10.957, 8.494], [10.952, 9.342, 0.562], [8.543, 7.225, 0.264], [0.722, 9.751, 8.498], [5.937, 10.251, 3.68], [7.154, 1.809, 1.604], [10.833, 0.54, 6.591], [1.727, 3.311, 3.147], [0.94, 7.355, 7.337], [10.358, 8.502, 5.259], [0.701, 10.673, 3.425], [6.472, 4.876, 1.616], [3.339, 8.667, 9.916], [5.146, 7.277, 3.846], [8.8, 10.116, 3.12], [7.175, 0.262, 8.45], [8.72, 1.661, 4.569], [1.86, 4.991, 8.185], [3.686, 10.289, 2.151], [2.873, 8.44, 4.698], [9.102, 8.683, 8.499], [5.374, 0.109, 10.875], [4.158, 2.527, 1.058], [4.808, 5.592, 10.154], [1.462, 6.736, 10.467], [8.236, 10.204, 0.09], [2.727, 7.157, 1.884], [5.295, 9.677, 6.608], [9.409, 5.693, 5.759], [1.518, 2.035, 8.491], [2.76, 0.32, 5.489], [10.231, 1.619, 1.686], [3.542, 3.652, 6.261], [7.442, 5.729, 8.353], [0.084, 3.535, 6.037], [7.122, 7.762, 5.919], [1.833, 0.39, 0.191], [6.973, 4.596, 5.021], [6.611, 2.747, 9.533], [7.828, 7.39, 3.058]], "Zn": [[4.932, 8.831, 2.652], [0.563, 0.068, 1.588], [4.381, 9.106, 8.294], [5.61, 6.44, 8.631], [5.094, 7.96, 5.66], [3.577, 3.191, 2.713], [10.365, 2.522, 10.874], [0.062, 3.32, 2.294], [2.475, 10.191, 3.792], [8.582, 1.025, 2.67], [6.426, 9.401, 10.722], [2.746, 6.261, 7.061], [8.221, 7.194, 9.417], [8.23, 4.016, 9.014], [7.464, 9.086, 4.298], [0.944, 7.587, 1.145], [0.817, 5.018, 9.94], [1.18, 7.939, 5.29], [8.116, 3.805, 1.71], [7.54, 5.979, 6.407], [6.167, 5.657, 3.482], [2.887, 3.399, 8.01], [3.435, 10.299, 0.063], [6.991, 6.73, 1.237], [1.549, 8.141, 9.16], [10.473, 8.816, 7.16]]}}, "run_times": ["r²SCAN response to a field in our DFT code, 4 runs (100 to 102 atoms): 28 to 34 s each on one H100."]}